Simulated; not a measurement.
{"formula": "La3Ge2S8I", "space_group": "C2/c", "property": "relaxed structure and formation energy", "method": {"name": "r²SCAN+rVV10", "program": "dft"}, "notes": ["A learned potential took the relaxation's first steps, and DFT finished it. No distortion of lower symmetry was looked for, except any that an order of spins or orbitals brings, so the crystal may be unstable against one.", "The values with spin–orbit coupling rest on a further run, with no atom moved. All the others leave it out.", "The hull is built from a list of measured and predicted phases of these elements, in the same method. Most of those were relaxed by a learned potential and then loosely by DFT, which in a few left the potential's cell as it was.", "A label such as La1 counts that element's sites, in the structure's order.", "Our list of phases has no other structure of this formula, so none was compared.", "The gap in r²SCAN+rVV10 is typically 20 to 30% too narrow, by our tests."], "structure": {"cell": {"a": 16.152, "b": 7.985, "c": 11.029, "beta": 98.27}, "sites": [["La", "4e", 0, 0.1018, 0.25], ["La", "8f", 0.1973, 0.3787, 0.6793], ["Ge", "8f", 0.1589, 0.0385, 0.0274], ["S", "8f", 0.0653, 0.1589, 0.5401], ["S", "8f", 0.1446, 0.2501, 0.1493], ["S", "8f", 0.1489, 0.0997, 0.8316], ["S", "8f", 0.2155, 0.4296, 0.4136], ["I", "4e", 0, 0.5184, 0.25]], "relaxed_in": "r²SCAN+rVV10", "before_relaxation": {"source": "a calculated one from the Open Quantum Materials Database", "space_group": "C2/c", "cell": {"a": 16.235, "b": 8.032, "c": 11.065, "beta": 98.21}, "sites": [["La", "4e", 0, 0.1022, 0.25], ["La", "8f", 0.1983, 0.3774, 0.6795], ["Ge", "8f", 0.1587, 0.0394, 0.0278], ["S", "8f", 0.0652, 0.1583, 0.5413], ["S", "8f", 0.1449, 0.2508, 0.1516], ["S", "8f", 0.149, 0.0985, 0.8303], ["S", "8f", 0.2154, 0.4291, 0.413], ["I", "4e", 0, 0.5157, 0.25]]}}, "values": {"formation_energy_eV_per_atom": -1.621, "energy_above_hull_meV_per_atom": 0, "cohesive_energy_eV_per_atom": 4.97, "band_gap_eV": 2.44, "gap_is_direct": true, "least_direct_gap_eV": 2.44, "density_g_per_cm3": 4.46, "volume_Å3_per_atom": 25.13, "magnetic_order": "none", "formation_energy_with_spin_orbit_eV_per_atom": -1.62, "band_gap_with_spin_orbit_eV": 2.38, "least_direct_gap_with_spin_orbit_eV": 2.38, "dimensions_of_bonding": 3, "is_polar": false, "nearest_neighbours_Å": {"Ge–S": 2.19, "La–S": 2.93, "La–I": 3.33}, "neighbours": {"La1": "8 S at 2.93 to 3.39 Å and 1 I at 3.33 Å", "La2": "8 S at 2.96 to 3.12 Å and 1 I at 3.49 Å", "Ge": "4 S (1 at 2.19, 2 at 2.20 and 1 at 2.22 Å) [GeS₄ tetrahedron, angles 106 to 116°]", "S1, S2, S3 and S4": "1 Ge at 2.19 to 2.22 Å and 3 La at 2.93 to 3.39 Å", "I": "3 La (1 at 3.33 and 2 at 3.49 Å)"}, "shortest_distances_of_other_pairs_Å": {"La–Ge": 3.71}, "lowest_mixture_of_other_formulas": [{"formula": "La4Ge3S12", "space_group": "R3c", "share_of_atoms": 0.905, "formation_energy_eV_per_atom": -1.576, "structure_is_from": "the Materials Project"}, {"formula": "LaI3", "space_group": "Cmcm", "share_of_atoms": 0.095, "formation_energy_eV_per_atom": -1.773, "structure_is_from": "the Materials Project"}], "energy_above_that_mixture_meV_per_atom": -27}, "measured": ["Measured: band gap 3.1 eV (monoclinic).", "Measured on La3Ge2S8I (phase not stated): density 4.467 g/cm³ (calculated from X-ray cell)."], "notes_on_the_results": {"notes": ["Through its 8 S and 1 I, La1 shares edges with 8 La and 4 Ge, and corners with 2 La. Through its 8 S and 1 I, La2 shares faces with 2 La, edges with 4 La and 3 Ge, and corners with 4 La and 2 Ge. Through its 4 S, Ge shares edges with 5 La, and corners with 2 La.", "The formation energy is relative to double hcp La, diamond Ge, orthorhombic S₈ and solid I₂.", "The relaxed crystal is itself among the listed phases, one from OQMD.", "No moments survive from a start with parallel spins.", "The band gap is direct, at Γ."], "on_the_method": {"known_error": "On compounds with a large volume per atom in our tests, it missed measured formation enthalpies by 0.06 eV per atom and volumes by 1.7% on average. Its competing phases and elements may have used any of our builds. Put on one zero, their energies agreed within 0.13 meV per atom in nine of ten, but about one magnetic run in fifty ended in another state."}}, "run_times": {"relaxation_and_ground_state": ["The learned potential PET-MAD, first guess at the structure, which DFT may not use (28 atoms): 16 s on 4 vCPUs (Intel Xeon).", "r²SCAN+rVV10 single point, 2 runs (28 atoms): 22 s (18 k-points, spin-polarised) and 29 s (64 k-points) on 16 vCPUs (Intel Xeon).", "r²SCAN+rVV10 single point (28 atoms, 15 k-points): 25 s on 4 vCPUs (Intel Xeon).", "r²SCAN+rVV10 relaxation (28 atoms, 18 k-points, 7 steps): 18 s on 16 vCPUs (Intel Xeon).", "r²SCAN+rVV10 single point with band energies, 2 runs (28 atoms, 18 k-points): 10 s (bands at 5 k-points) and 37 s (bands at 50 k-points) on 16 vCPUs (Intel Xeon).", "r²SCAN+rVV10+SOC single point with band energies (28 atoms, 15 k-points, bands at 11 k-points): 54 s on 16 vCPUs (Intel Xeon).", "Together these used 48 vCPU-minutes."]}}